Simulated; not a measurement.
{"series": "Capture at the levels of Sr_Hf–Sr_Hf in monoclinic HfO₂", "what_changes": "the charge", "about": "These values are gathered from the members' own records, and the series may have further members that aren't given here. A pair of members is compared in the methods that have both. The methods disagree on it if two put it in opposite orders, each by more than any stated margin, and it's otherwise too close to tell if one is within that margin. Signs are counted likewise. A percentage is null where the mean size is within the margin. Agreement between methods doesn't show that they're right.", "quantities": [{"quantity": "the level above the valence band, in eV", "methods_and_checks": ["DFT, in supercells of 120 to 224 sites, with the screened hybrid HSE06, r²SCAN with 1/ε∞ of exact exchange (DD-r²SCAN), the middle-range hybrid HISS and plain r²SCAN. Each has its own band edges and its own curves, along the line between the two charges' minima. A small v is a vacancy. HSE06's levels passed their lab check, missing 55 measured ones, mostly in Si, Ge and GaN, by 0.13 eV on average (10% of the gap), while HISS's and r²SCAN's failed it. HSE06's differences within a host missed by 0.14 eV, nearly their own mean size, its only three in oxides were about 0.4 eV too shallow, and no gate oxide or silicon nitride was checked."], "members": [{"member": "(+1/0)", "note": "Its own record has further notes."}, {"member": "(-1/-2)", "note": "-1 is never the stable charge.", "HSE06": 1.13, "DD-r²SCAN": 1.53, "HISS": 1.61, "r²SCAN": 0.49}]}, {"quantity": "the mean of the two charges' relaxation energies, in eV"}, {"quantity": "the classical barrier to capturing a hole, in eV, where the level is in the gap and the curves give one under 2.5", "methods_and_checks": ["DFT, in supercells of 120 to 224 sites, with the screened hybrid HSE06, r²SCAN with 1/ε∞ of exact exchange (DD-r²SCAN), the middle-range hybrid HISS and plain r²SCAN. Each has its own band edges and its own curves, along the line between the two charges' minima. A small v is a vacancy. These missed their lab check: half of 16 in HSE06 were 0.12 to 2.3 eV where the measured activation energy is under 0.09, so a high one doesn't show that the real capture is slow."], "members": [{"member": "(+1/0)", "note": "Its own record has further notes. HSE06's, DD-r²SCAN's and r²SCAN's rest on an extended curve."}, {"member": "(-1/-2)", "note": "-1 is never the stable charge. HSE06's, DD-r²SCAN's, HISS's and r²SCAN's rest on an extended curve.", "HSE06": 0.0, "r²SCAN": 0.06}]}]}